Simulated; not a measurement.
{"formula": "ZnIn2SnP4", "space_group": "I-42m", "property": "point defect", "of": {"defect": "Fe on Sn's site"}, "method": {"name": "HSE06 supercell at one k-point, with the atoms held where r²SCAN left them after a search in PBEsol, and corrected for its size", "program": "VASP 6.6.1, with our DFT code for the band gap and the permittivities, our DFT code for the step to the valence-band top, and pydefect 0.10.1 for the correction", "known_error": "Twelve levels of V to Ni in five semiconductors, none an oxide or halide, lay 0.2 eV too near the valence band on average and up to 0.75. Any check of this hybrid's levels against measurement, here or in the notes, used r²SCAN's step from the supercell's highest filled level to the valence-band top. None was repeated with the hybrid's own step, which is used here. That step is calculated in our DFT code, and is taken to be the same in VASP."}, "notes": ["Where Fe has a partly filled d or f shell, its levels are less sure, since its structures and spins come from semilocal functionals, and a hybrid too can misplace such a shell.", "Only the nearest neighbours are listed, so longer bonds may be left out."], "caution": "Some of these results are doubtful; see the notes after them.", "values": {"host_band_gap_eV": 1.46, "stable_charges": [0, -1, -2], "transition_levels": [{"charges": "0/-1", "above_valence_band_eV": null, "below_conduction_band_eV": null}, {"charges": "-1/-2", "above_valence_band_eV": 1.07, "below_conduction_band_eV": 0.39}]}, "structure": {"cell": {"a": 5.775, "c": 11.587}, "sites": [["Zn", "2a", 0, 0, 0], ["In", "4d", 0, 0.5, 0.25], ["Sn", "2b", 0, 0, 0.5], ["P", "8i", 0.2401, 0.2401, 0.1189]], "relaxed_in": "r²SCAN", "starting_structure": "a calculated one, made by putting other elements into a structure from the Materials Project or the Crystallography Open Database and relaxing it with the learned potential PET-OMat"}, "ground_state": {"method": "r²SCAN", "program": "our DFT code", "energy_above_hull_meV_per_atom": 8, "magnetic_order": "none"}, "notes_on_the_results": {"notes": ["Charges from +2 to −4 were calculated, in a supercell of 48 atoms whose images lie 10.8 Å apart. There, at one mean-value k-point, away from Γ, VASP relaxed 32 defect structures with PBEsol, and then, with r²SCAN, the best at each charge that the defect held. A relaxation stops, often at its first step in the second functional, once it is predicted to gain under 4 meV more in the first or 8 meV in the second, and that gain is counted. One that runs out of steps may have up to 50 meV left. The size correction (after Kumagai and Oba) uses a static permittivity of 12.8.", "VASP then ran HSE06 on six of the defect's structures and on the perfect cell, with the atoms held. Those are the states that were stable in r²SCAN or might become so, with any other spin that lay lowest in PBEsol but that neither of the two could hold, and the hybrid hasn't tested any other charge. The valence-band top is the perfect cell's highest level, moved by HSE06's own step from its k-point to the true top, and the gap of 1.5 eV is HSE06's by our DFT code. These values leave out spin–orbit coupling, which narrows the ground state's gap by 0.03 eV. The step from the perfect cell's highest filled level to the valence-band top is 0.49 eV, by two HSE06 runs in our DFT code on r²SCAN's structures: the perfect supercell at its one k-point, and the crystal's own cell on a k-mesh. Having only one k-point shifts that level, usually downwards through the exact exchange, and counting the step from it cancels that error.", "A carrier is widely spread in the hybrid. In so small a cell its exchange with itself and the size correction then make its level too deep, so that isn't settled. In our tests such acceptors came out 0.15 to 0.35 eV deeper than measured.", "As the Fermi level rises through the gap, the defect's charge goes from 0 to −1, then −2. (0/−1) isn't settled, and came out 0.05 eV above the valence-band top and 1.41 eV below the conduction-band bottom. (−1/−2) lies 1.07 eV above the valence-band top and 0.39 eV below the conduction-band bottom. No positive state was found to be stable in the gap (though the crossing (+1/0) lies only 0.32 eV inside the valence band).", "Counting from the valence-band top, the study from r²SCAN's energies, in the same gap, has (0/−1) at 0.29 eV; (−1/−2) at 1.40 eV.", "At a charge of −2, with four unpaired electrons and 95% of the atoms' spin on one Fe, it has 4 P at 2.37 Å, where Sn had 4 P at 2.53 Å. At a charge of −1, with five unpaired electrons and 87% of the atoms' spin on one Fe, it has 4 P at 2.35 Å, where Sn had 4 P at 2.53 Å. At a charge of 0, with four unpaired electrons and 90% of the atoms' spin on one Fe, it has 4 P at 2.35 Å, where Sn had 4 P at 2.53 Å.", "In HSE06 some of the charge is in a band at a charge of −4, so that state is left out.", "At a charge of 0 a carrier has a wide orbital, which in so small a cell gains up to 0.11 eV too much by exchange with itself, so it may be bound that much less.", "At least one of VASP's SCFs in the hybrid diverged. Our script discards such an SCF and tries again, with gentler mixing or else by direct minimisation (ALGO = All), which the inputs here may not show. A retry can fail too, or end in an electronic state that isn't the lowest.", "The remaining notes are on the crystal's structure and ground state.", "At its size, the gap in r²SCAN is typically 20 to 40% too narrow, by our tests, and can be under half the real one."]}, "run_times": {"this_property": ["Our DFT code, r²SCAN single point (8 atoms, 75 k-points): 7 s on 4 vCPUs (AMD EPYC).", "Our DFT code, HSE06 single point with band energies (8 atoms, 75 k-points, bands at 3 k-points): 55 s on 16 vCPUs (AMD EPYC).", "Our DFT code, r²SCAN single point with band energies (8 atoms, 5×5×5 k-mesh, bands at 4 k-points): 8 s on 4 vCPUs (AMD EPYC).", "Our DFT code, r²SCAN DFPT Γ-point phonons, permittivity and Born charges with their ground state (8 atoms, 147 k-points, 8×8×8 k-mesh for the density and further k-points of its own for the field's response): 92 s on 16 vCPUs (AMD EPYC).", "pydefect, finite-size charge corrections, 40 runs: 2 to 3 s each on 4 vCPUs, summing to 98 s.", "Our DFT code, HSE06 single point of the perfect supercell for the step to the valence-band top (48 atoms, 1 k-point): 40 s on 16 vCPUs (Intel Xeon).", "Our DFT code, HSE06 single point with band edges for the step to the valence-band top (8 atoms, 125 k-points): 26 s on 16 vCPUs (Intel Xeon).", "Its runs, timed or not, include those on the perfect crystal, and the semilocal search for the defect's structures."]}}